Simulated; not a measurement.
{"formula": "C12H8P8", "space_group": "P-1", "property": "refractive index and optical absorption", "method": {"name": "r²SCAN+rVV10 by independent particles, moved to HSE06's gap, without excitons, local fields, phonons or spin–orbit coupling", "program": "dft", "known_error": "In our tests on three crystals of molecules or rare-gas atoms the refractive index was 6 to 9% too high, partly because their relaxed cells are denser than the measured ones."}, "notes": ["Local fields, which are strong in a molecule or a molecular ion, would lower the index most along its bonds, and can halve the birefringence.", "The onsets rest on HSE06's gap, which is too narrow in such crystals, and leave out excitons, which lower a real edge and so take back much of that error, or reverse it. In our two tests, that gap lay 0.3 and 0.4 eV above the measured edge of absorption.", "Coordinates of k are in the reciprocal axes of the conventional cell.", "The remaining notes are on the crystal's structure and ground state.", "In a crystal of molecules, the gap in r²SCAN+rVV10 was typically 35 to 45% narrower than by G₀W₀ in our tests."], "values": {"refractive_index_at_long_wavelengths": 2.25, "electronic_permittivity": 5.06, "refractive_index_at_589_nm": 2.38, "refractive_index_at_589_nm_by_polarisation": {"at 35° from c": 2.26, "at 40° from b": 2.38, "at 53° from a": 2.49}, "birefringence_at_long_wavelengths": 0.198, "birefringence_at_589_nm": 0.225, "abbe_number": 12, "onset_of_direct_absorption_at_1_per_μm_eV": 2.9, "onset_above_band_gap_eV": 0.06, "onset_of_direct_absorption_at_10_per_μm_eV": 3.48, "direct_absorption_at_589_nm_per_μm": 0, "efficiency_of_an_ideal_solar_cell_0.5_μm_thick_by_direct_absorption_percent": 5.6}, "structure": {"cell": {"a": 7.735, "b": 9.922, "c": 10.523, "alpha": 87.45, "beta": 76.21, "gamma": 81.11}, "sites": [["C", "2i", 0.0055, 0.1797, 0.0559], ["C", "2i", 0.0391, 0.2944, 0.9786], ["C", "2i", 0.1133, 0.1326, 0.1423], ["C", "2i", 0.161, 0.519, 0.6723], ["C", "2i", 0.1795, 0.363, 0.9874], ["C", "2i", 0.1962, 0.3788, 0.6514], ["C", "2i", 0.2547, 0.2027, 0.1525], ["C", "2i", 0.2864, 0.318, 0.0746], ["C", "2i", 0.2956, 0.588, 0.6926], ["C", "2i", 0.3659, 0.3071, 0.6517], ["C", "2i", 0.467, 0.5178, 0.689], ["C", "2i", 0.4965, 0.6226, 0.3309], ["H", "2i", 0.0452, 0.6693, 0.0885], ["H", "2i", 0.0285, 0.5745, 0.6724], ["H", "2i", 0.1054, 0.8728, 0.9502], ["H", "2i", 0.0911, 0.3253, 0.6354], ["H", "2i", 0.205, 0.4523, 0.9268], ["H", "2i", 0.2692, 0.6971, 0.7086], ["H", "2i", 0.3953, 0.3722, 0.0815], ["H", "2i", 0.4271, 0.4266, 0.3003], ["P", "2i", 0.0738, 0.9799, 0.2419], ["P", "2i", 0.1653, 0.0598, 0.4043], ["P", "2i", 0.2719, 0.7163, 0.3373], ["P", "2i", 0.3024, 0.8691, 0.4764], ["P", "2i", 0.3231, 0.8381, 0.1525], ["P", "2i", 0.3929, 0.1424, 0.2685], ["P", "2i", 0.4142, 0.1228, 0.6286], ["P", "2i", 0.4541, 0.0506, 0.8257]], "relaxed_in": "r²SCAN+rVV10", "starting_structure": "a measured one from the Crystallography Open Database"}, "ground_state": {"method": "r²SCAN+rVV10", "program": "dft", "energy_above_hull_meV_per_atom": 152, "magnetic_order": "none"}, "notes_on_the_results": {"notes": ["Every transition is moved up by 0.64 eV, which makes the least direct gap 2.85 eV, as in HSE06. That is also its band gap, to within 0.02 eV.", "The transition across r²SCAN+rVV10's least direct gap, at the zone-boundary point k = (0.5, 0, 0.5), is weak: its Kane energy 2|p|²/m is 0.26 eV, as a mean over polarisations. That is summed over the 2 transitions within about 0.03 eV of the lowest. The first transition at that point whose mean Kane energy is 1 eV or more lies 1.18 eV higher.", "Some polarisation reaches 1 per μm at 2.85 eV, and at 3.24 eV all of them do, a spread of 0.39 eV. The first polarisation lies at 29° from c and the last at 51° from c, 74° apart.", "Up to 10 eV, the mean ε₂, smoothed by 0.1 eV, has a peak of 8.5 at 5.7 eV.", "Sunlight (AM1.5G) offers 2.9 mA/cm² above the band gap of 2.83 eV, of which a film 500 nm thick on a mirror, with no reflection at its front, absorbs 2.4. With only the radiative loss of a perfect absorber with that gap, a film's efficiency would be 5.6%."]}, "run_times": {"this_property": ["HSE06 single point with band energies (56 atoms, 12 k-points, bands at 6 k-points): 85 s on 32 vCPUs (Intel Xeon).", "r²SCAN+rVV10 single point with independent-particle optics (56 atoms, 24 k-points, 12-point k-mesh for the optics, 262 bands, k·p interpolation between the k-points): 68 s on 16 vCPUs (Intel Xeon).", "r²SCAN+rVV10 single point with independent-particle optics (56 atoms, 24 k-points, 1 k-point for the optics, 79 empty bands): 52 s on 16 vCPUs (Intel Xeon).", "Together these used 77 vCPU-minutes."]}}